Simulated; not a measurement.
{"material": "amorphous B₅₈Si₄₂ at 2.279 g/cm³", "nominal_atomic_percent": {"B": 58.0, "Si": 42.0}, "how_its_cells_were_made": "Learned potentials (NEPs) cooled 6 melts of about 100 atoms (starting temperature 2200 to 2500 K) at 4.8 to 5.4 K/ps, at the stated density. Of several coolings of each, the amorphous one of lowest energy was annealed by the learned potential PET-MAD. The amorphous ones were 6 from NEP89. VASP, in r²SCAN+rVV10 without spin, then relaxed each glass's atoms at 0 K. Springs hindered gas molecules from forming while it was hot. The density is an input. So fast a quench leaves far more dangling bonds than a real film has, and the composition may really crystallise or unmix.", "cell": "Number 5 of 6. One cell's values scatter about the glass's.", "atoms_in_the_cell": {"B": 58, "Si": 42}, "structure": {"method": "A learned potential's quench, last relaxed in r²SCAN+rVV10 by our DFT code.", "cubic_cell_side_angstrom": 10.959, "positions_angstrom": {"B": [[10.2, 8.63, 8.63], [1.53, 7.33, 2.98], [6.83, 2.73, 4.92], [6.3, 0.42, 10.84], [9.23, 7.14, 8.76], [5.71, 2.04, 0.45], [10.21, 8.92, 0.68], [5.97, 0.44, 9.1], [10.95, 7.18, 9.35], [6.02, 10.88, 5.77], [3.22, 6.14, 9.56], [2.79, 8.06, 3.82], [5.61, 3.64, 3.92], [9.74, 6.28, 10.29], [3.72, 4.53, 9.67], [1.64, 3.59, 3.34], [6.22, 10.87, 3.97], [6.36, 6.24, 2.0], [10.96, 3.58, 0.94], [6.19, 10.69, 7.53], [10.31, 2.31, 2.1], [3.0, 9.73, 3.69], [8.3, 8.59, 9.24], [5.32, 3.17, 5.58], [7.44, 1.6, 0.4], [1.57, 9.03, 3.11], [8.06, 8.44, 3.7], [8.41, 8.78, 0.1], [7.6, 1.01, 9.73], [4.51, 4.53, 4.87], [4.36, 8.61, 3.42], [4.74, 1.05, 10.28], [1.75, 3.09, 0.5], [7.94, 0.41, 3.57], [2.98, 3.5, 8.46], [9.28, 7.38, 0.77], [2.71, 3.06, 2.01], [9.06, 9.92, 3.61], [3.71, 5.1, 8.1], [0.28, 8.74, 10.17], [10.95, 3.87, 2.67], [2.04, 6.64, 4.57], [0.0, 7.28, 0.18], [2.0, 1.83, 3.14], [2.12, 1.5, 1.39], [7.75, 2.55, 8.32], [8.23, 7.16, 10.27], [7.37, 9.84, 2.99], [0.35, 2.32, 3.56], [0.58, 0.99, 2.35], [1.44, 4.39, 1.67], [2.41, 3.52, 10.02], [7.4, 0.85, 8.13], [7.52, 0.24, 6.54], [3.09, 7.45, 10.68], [5.93, 4.88, 2.87], [7.1, 1.08, 4.97], [10.63, 3.49, 6.75]], "Si": [[4.76, 3.15, 1.92], [9.79, 2.92, 8.47], [6.78, 9.64, 0.99], [7.58, 3.7, 3.32], [7.08, 3.71, 6.8], [10.92, 9.22, 6.76], [1.6, 6.34, 8.25], [10.75, 1.93, 5.48], [5.33, 4.13, 10.73], [8.61, 6.73, 6.83], [1.62, 6.45, 1.17], [0.01, 6.87, 4.23], [10.87, 0.96, 9.28], [2.52, 4.69, 4.83], [3.74, 1.6, 8.49], [3.37, 0.15, 0.59], [6.38, 8.8, 8.43], [6.56, 6.18, 10.93], [5.0, 7.69, 10.1], [9.45, 8.34, 5.16], [9.74, 4.29, 10.45], [9.21, 4.66, 5.91], [2.0, 0.05, 8.51], [2.24, 9.32, 10.26], [9.59, 5.09, 3.54], [6.34, 7.34, 6.54], [9.59, 10.1, 9.93], [0.34, 1.63, 0.45], [7.57, 3.27, 10.21], [4.49, 1.37, 6.19], [9.08, 0.29, 5.32], [6.08, 8.78, 4.55], [4.56, 10.57, 2.71], [10.84, 9.99, 2.43], [1.51, 7.51, 6.26], [8.26, 6.82, 2.45], [8.39, 1.8, 2.15], [5.13, 5.27, 6.65], [1.22, 0.18, 6.29], [1.58, 4.23, 7.04], [5.12, 7.81, 1.64], [2.87, 0.63, 4.57]]}}, "density": {"method": "It's an input.", "g_per_cm3": 2.28}, "pressure": {"method": "The static pressure at that density, in r²SCAN+rVV10 by our DFT code.", "known_error": "It was within 1.5 GPa of VASP's in 19 films. It depends on the quench, and isn't a prediction of a deposited film's stress.", "gpa": -3.7}, "thermal_conductivity": {"method": "Calculated by the harmonic theory of Allen and Feldman, in r²SCAN+rVV10 without spin, by our plane-wave PAW DFT code. That relaxed the cell's atoms again at its volume, to 0.003 eV/Å, and found its force constants by perturbation theory, at 500 eV and the k-point (¼, ¼, ¼). They were interpolated to 4×4×4 wavevectors. The long-ranged forces of the Born charges are left out in this cell, where the filled and empty levels at that k-point, which may be a defect's, lie within 0.5 eV, and the levels there are smeared by 0.05 eV. A mode's diffusivity sums its couplings to the others by the heat flux, and we gave that sum's delta function a Gaussian's standard deviation of 1.5 meV, which is four spacings of the lower half of the modes. The modes have Bose–Einstein statistics, and the structure is frozen at every temperature. Anharmonicity, the long free paths of sound waves, any electrons' heat and a film's interfaces are left out.", "known_error": "It failed its check, and can read far too low. For 17 films of silicon nitride, silicon and carbon at room temperature, it gave a median 0.7 of the measured value, and 0.4 to 1.0 for eight in ten. It told them apart no better than one constant does. Hydrogenated silicon came out at a third of the measured value, and a bulk diamond-like carbon at under a tenth. Three carbon films read 0.8 to 1.5 at room temperature, and 0.4 to 0.9 at 100 K.", "cautions": ["Some of these results are doubtful; see the notes after them."], "at_300_k_w_per_m_k": 0.765, "along_x_y_and_z_at_300_k_w_per_m_k": [0.749, 0.713, 0.833], "by_temperature_w_per_m_k": {"100 K": 0.386, "150 K": 0.553, "200 K": 0.658, "250 K": 0.723, "300 K": 0.765, "400 K": 0.814, "500 K": 0.839, "600 K": 0.854}, "notes_on_the_results": {"cautions": ["In this cell, halving or doubling the Gaussian changes the value at 100 K by 13%."]}}, "run_times": ["r²SCAN+rVV10 relaxation, perturbation theory and Allen–Feldman sums in our DFT code (100 atoms): 452 s on 16 vCPUs (AMD EPYC)."]}